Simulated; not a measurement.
{"formula": "CePdHg", "space_group": "P-62m", "property": "altermagnetism and spin splitting", "method": {"name": "r²SCAN", "program": "dft", "known_error": "Its classing of a given order agreed with a second analysis for all 137 antiferromagnets in our tests, so it is as sure as the calculated order and structure."}, "notes": ["In the calculated order, spins are opposed in all of the Ce–Ce pairs at 3.97 Å and in none at 4.11 Å. The real crystal's pattern can be another.", "The values leave out spin–orbit coupling.", "The remaining notes are on the crystal's structure and ground state.", "r²SCAN leaves the 4f electron of trivalent Ce at the Fermi level, which can make an insulator a metal. A partly filled 4f shell has several states in r²SCAN, and a calculation can end in one that is up to 0.1 eV per atom above the lowest.", "r²SCAN can give a metal moments that are too large, or that the real one lacks, and can choose the wrong order."], "caution": "The crystal's structure or ground state is in some doubt; see the notes after the results.", "structure": {"cell": {"a": 7.768, "c": 3.973}, "sites": [["Ce", "3f", 0.3995, 0, 0], ["Pd", "1a", 0, 0, 0], ["Pd", "2d", "1/3", "2/3", 0.5], ["Hg", "3g", 0.7386, 0, 0.5]], "relaxed_in": "r²SCAN", "starting_structure": "a calculated one from the Materials Project"}, "values": {"is_altermagnet": false, "largest_spin_moment_within_a_sphere_μB": 0.96}, "ground_state": {"method": "r²SCAN", "program": "dft", "energy_above_hull_meV_per_atom": 0, "magnetic_order": "antiferromagnetic", "kind_of_order_is_decided_in_this_method": false}, "notes_on_the_results": {"notes": ["It isn't an altermagnet, since a translation takes one spin's atoms to the other's, which makes the two spins' bands the same at every k-point. None of the orders that were searched is one.", "The remaining notes are on the crystal's structure and ground state.", "The magnetic order is undecided, since the states that were compared may fill their orbitals differently."]}}